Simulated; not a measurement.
{"formula": "RaGa2SiS6", "space_group": "P1", "property": "refractive index and optical absorption", "method": {"name": "r²SCAN by independent particles, moved to HSE06's gap, without excitons, local fields, phonons or spin–orbit coupling", "program": "dft", "known_error": "In our tests on 54 crystals with direct gaps over 1.2 eV, it missed the refractive index measured below the gap by 3% on average, while Abbe numbers were about a quarter too high, and absorption near the edge was often only half the measured."}, "notes": ["The onsets share the error of HSE06's gap. In our tests on 150 semiconductors to which it gave 1 to 4 eV, HSE06 missed the measured gap by 0.3 eV on average, and was up to about 1 eV too narrow in ionic ones.", "Coordinates of k are in the reciprocal axes of the conventional cell.", "The remaining notes are on the crystal's structure and ground state.", "Nearly all the compounds of Ra from which the hull is built are copies of like elements' compounds, so a missing competing phase is likelier than usual.", "The gap in r²SCAN is typically 20 to 30% too narrow, by our tests."], "structure": {"cell": {"a": 6.228, "b": 6.292, "c": 6.444, "alpha": 99.58, "beta": 103.38, "gamma": 98.5}, "sites": [["Ra", "1a", 0, 0, 0], ["Ga", "1a", 0.5281, 0.3821, 0.8144], ["Ga", "1a", 0.7871, 0.5234, 0.4082], ["Si", "1a", 0.3712, 0.8065, 0.5467], ["S", "1a", 0.113, 0.5873, 0.2927], ["S", "1a", 0.2489, 0.1081, 0.575], ["S", "1a", 0.4212, 0.7179, 0.856], ["S", "1a", 0.5669, 0.2576, 0.1287], ["S", "1a", 0.6758, 0.8557, 0.4517], ["S", "1a", 0.8633, 0.4341, 0.7385]], "relaxed_in": "r²SCAN", "starting_structure": "a guess, made by putting other elements into another crystal's structure, with its cell estimated from like compounds, by learned potentials and a fit to DFT's volumes"}, "values": {"refractive_index_at_long_wavelengths": 2.26, "electronic_permittivity": 5.09, "refractive_index_at_589_nm": 2.34, "refractive_index_at_589_nm_by_polarisation": {"at 37° from a": 2.33, "at 39° from b": 2.33, "at 51° from b": 2.37}, "birefringence_at_long_wavelengths": 0.033, "birefringence_at_589_nm": 0.04, "abbe_number": 21, "onset_of_direct_absorption_at_1_per_μm_eV": 4.39, "onset_above_band_gap_eV": 0.39, "onset_of_direct_absorption_at_10_per_μm_eV": 4.62, "direct_absorption_at_589_nm_per_μm": 0, "efficiency_of_an_ideal_solar_cell_0.5_μm_thick_by_direct_absorption_percent": 0.0}, "ground_state": {"method": "r²SCAN", "program": "dft", "energy_above_hull_meV_per_atom": 0, "magnetic_order": "none"}, "notes_on_the_results": {"notes": ["Every transition is moved up by 0.60 eV, which makes the least direct gap 4.12 eV, as in HSE06. The band gap in HSE06 is 3.99 eV, and without phonons nothing is absorbed between the two.", "The transition across r²SCAN's least direct gap, at the zone-boundary point k = (0, 0.5, −0.5), is weak: its Kane energy 2|p|²/m is 0.15 eV, as a mean over polarisations. The first transition at that point whose mean Kane energy is 1 eV or more lies 1.43 eV higher.", "Some polarisation reaches 1 per μm at 4.31 eV, and at 4.47 eV all of them do, a spread of 0.16 eV. The first polarisation lies at 43° from c and the last at 49° from a, 88° apart.", "Up to 11 eV, the mean ε₂, smoothed by 0.1 eV, has a peak of 9.3 at 7.2 eV."]}, "run_times": {"this_property": ["HSE06 single point with band energies (10 atoms, 3×3×3 k-mesh, bands at 9 k-points): 17 s on 16 vCPUs (Intel Xeon).", "r²SCAN single point with independent-particle optics, 2 runs (10 atoms, 96 k-points): 47 s (1 k-point for the optics, 28 empty bands) and 10 min (50 empty bands, k·p interpolation between the k-points) on 4 vCPUs (Intel Xeon).", "Together these used 49 vCPU-minutes."]}}